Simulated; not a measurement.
{"material": "amorphous Ta₈₄Hf₁₆ oxide", "family": "optical oxide films and glasses", "design": {"base": "Ta", "second": "Hf", "second_percent": 16, "third": null, "third_percent": 0, "fourth": null, "fourth_percent": 0}, "nominal_atomic_percent": {"Hf": 4.68, "O": 70.76, "Ta": 24.56}, "method": "The learned potential PET-MAD-S 1.6 cooled 6 melts of about 98 atoms (starting temperature 4300 to 4500 K) at 95 to 99 K/ps, with its pressure corrected to DFT's, to 45% of their starting temperature, and then to 300 K in a few ps. r²SCAN+rVV10 then relaxed each glass's atoms and volume at 0 K. Springs kept the hot anions from pairing. So fast a quench leaves more disorder than a real glass has, and the composition may really crystallise or unmix. VASP then calculated the cells in r²SCAN+rVV10 at one k-point, without spin. A learned potential proposes how the ions follow a strain or a field, and directions in which it slides are pinned. That can leave one cell's modulus a fifth too high. The moduli are Voigt's averages, an upper bound. Neighbours are counted within 1.32 times the cation's usual distance to its three nearest anions, and their means are over the cations. The mean bond length averages each kind of bond's median. The formation energy is from the elements' crystals and molecules, with no correction. The electrons' responses are plain r²SCAN's. The spectrum is of independent electrons on a finer mesh, with the empty bands raised by HSE06's shift. Tauc's line is fitted where α is 30,000 to 200,000 per cm, and no gap is given where it ends well below the cells' lowest transitions. The index is at 633 nm, from ε∞ in a finite field, with that spectrum's dispersion.", "check_against_measurements": {"summary": "Against measurements on dense films and bulk glasses of oxides and oxynitrides, this method's mean error, and its root-mean-square error in a change, were: density 1% low and 5% (45 cases); Young's modulus 18% low and 21% (29 cases); index 1% high and 3% (34 cases); dielectric constant κ 3% low and 37% (76 cases); Tauc gap 13% low and 23% (31 cases, and 1 with no value). Over amorphous materials of all sorts, they were 1% high and 2% for 50 bond lengths, and 1% high and 13% for 53 coordination numbers. No formation energy or thermal conductivity was compared.", "properties": {"density": {"bar": "met", "least_change_taken_as_resolved": "12%"}, "Young's modulus": {"bar": "missed, with an error in a change of 21% (23% among films), against a bar of 11% and 64% for predicting no change", "least_change_taken_as_resolved": "26%"}, "refractive index": {"bar": "missed, with an error in a change of 4.1% among films, against a bar of 3.5% and 19% for predicting no change", "least_change_taken_as_resolved": "7%"}, "dielectric constant κ": {"bar": "missed, with an error in a change of 37% (45% among films), against a bar of 15% and 90% for predicting no change", "least_change_taken_as_resolved": "57%"}, "Tauc gap": {"bar": "missed, with an error in a change of 23%, against a bar of 9% and 39% for predicting no change", "least_change_taken_as_resolved": "26%"}, "mean bond length": {"bar": "missed, with an error in a change of 2.7% among films, against a bar of 2% and 22% for predicting no change", "least_change_taken_as_resolved": "4%"}, "mean coordination number": {"bar": "missed, with an error in a change of 13% (15% among films), against a bar of 10% and 69% for predicting no change", "least_change_taken_as_resolved": "17%"}}}, "density_g_per_cm3": {"mean": 7.834, "standard_error": 0.126, "cells": 6}, "youngs_modulus_gpa": {"mean": 106.773, "standard_error": 7.691, "cells": 6}, "refractive_index": {"mean": 2.121, "standard_error": 0.023, "cells": 4}, "static_dielectric_constant": {"mean": 19.549, "standard_error": 0.715, "cells": 4}, "tauc_gap_ev": {"mean": 4.651, "standard_error": 0.066, "cells": 4}, "mean_coordination": {"mean": 5.785, "standard_error": 0.11, "cells": 6}, "mean_bond_length_angstrom": {"mean": 1.987, "standard_error": 0.009, "cells": 6}, "formation_energy_ev_per_atom": {"mean": -3.121, "standard_error": 0.004, "cells": 6}, "neighbours": {"Hf": {"O": {"number": 6.321, "median_distance_angstrom": 2.101}}, "O": {"Hf": {"number": 0.425, "median_distance_angstrom": 2.101}, "Ta": {"number": 1.966, "median_distance_angstrom": 1.962}}, "Ta": {"O": {"number": 5.681, "median_distance_angstrom": 1.962}}}, "spectrum": {"note": "Near and below the gap it includes the defect states that so fast a quench leaves.", "photon_energy_ev": [3.7, 4.2, 4.7, 5.2, 5.7, 6.2, 6.7, 7.2, 7.7], "epsilon_2": [0.0, 0.004, 0.054, 0.775, 2.679, 4.612, 5.435, 5.46, 5.095]}, "notes_on_the_results": {"remarks": ["HSE06's highest filled and lowest empty levels at Γ, which may be a defect's, lie 4.19, 4.64, 4.55, 4.76 eV apart in the cells. It puts the six levels on each side of the gap 1.06 eV further apart, on average, than r²SCAN does.", "Tauc's line is fitted to the cells' mean r²SCAN spectrum of independent electrons, raised by that much, where α is 30,000 to 200,000 cm⁻¹. α first reaches 10,000 cm⁻¹ at 4.80 eV and 100,000 cm⁻¹ at 5.30 eV.", "The cells' own indices are 2.159, 2.134, 2.136, 2.052, and those cells' mean density is 7.916 g/cm³."]}, "run_times": ["melt and quench on the learned potential PET-MAD-S 1.6, 6 runs (96 to 99 atoms): 4,133 to 4,806 s each on 4 vCPUs (Intel Xeon).", "r²SCAN+rVV10 relaxation in VASP, 6 runs (96 to 99 atoms): 337 to 1,042 s each on 16 vCPUs (AMD EPYC, Intel Xeon).", "r²SCAN response to a field in VASP, 4 runs (96 to 99 atoms): 1,087 to 3,330 s each on 16 vCPUs (AMD EPYC, Intel Xeon).", "r²SCAN+rVV10 force constants in VASP, 4 runs (96 to 99 atoms): 435 to 948 s each on 16 vCPUs (AMD EPYC, Intel Xeon).", "r²SCAN+rVV10 elastic constants in VASP, 6 runs (96 to 99 atoms): 820 to 8,227 s each on 16 vCPUs (AMD EPYC, Intel Xeon).", "HSE06 levels in VASP, 4 runs (96 to 99 atoms): 189 to 361 s each on 16 vCPUs (AMD EPYC, Intel Xeon).", "r²SCAN optical spectrum in VASP, 4 runs (96 to 99 atoms): 473 to 809 s each on 16 vCPUs (AMD EPYC, Intel Xeon)."]}